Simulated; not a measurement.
{"formula": "Sc2Mn3RhSi4", "space_group": "P-4m2", "property": "optical response and colour of a metal", "method": {"name": "r²SCAN", "program": "dft", "known_error": "In our tests on 21 metals, its reflectance near 633 nm missed the measured one by 4 percentage points in the median, but by 19 to 28 in copper, TiN and AuAl₂, and in an earlier test by 38 in VN."}, "notes": ["The spectrum is that of independent particles, without local fields or spin–orbit coupling. The free electrons' damping isn't calculated, but taken as 0.1 eV. The transitions between bands are smeared by 0.1 eV, and their lifetimes, which would smooth peaks and dips, are left out.", "A reflectance is a flat surface's at normal incidence, and the colour is that of its mirror reflection in daylight. They and ε are means over polarisations. The film is free-standing and has that mean ε, and the sunlight is AM1.5G. The sphere is far smaller than the wavelength, and a value for a range is a mean over photon energy.", "These are the figures of the magnetic order that is given, and can change much with that order. The plasma energy and colour can be far off if the moments are false.", "The lowest plasmon is taken as the first energy at which ε₁ rises through zero with an ε₂ under 2, or under 5 if that zero is sharp. The strongest peak of energy loss can lie far higher. Over 8 eV ε₁ often grazes zero, so the plasmon can be many eV wide, and another zero could have counted. Its energy hasn't been tested against measurement.", "The remaining notes are on the crystal's structure and ground state.", "r²SCAN can give a metal moments that are too large, or that the real one lacks, and can choose the wrong order."], "structure": {"cell": {"a": 3.804, "c": 10.345}, "sites": [["Sc", "2g", 0, 0.5, 0.2462], ["Mn", "1a", 0, 0, 0], ["Mn", "1b", 0.5, 0.5, 0], ["Mn", "1c", 0.5, 0.5, 0.5], ["Rh", "1d", 0, 0, 0.5], ["Si", "2g", 0, 0.5, 0.6392], ["Si", "2g", 0, 0.5, 0.8649]], "relaxed_in": "r²SCAN", "starting_structure": "a calculated one, made by putting other elements into a structure from the Materials Project or the Crystallography Open Database and relaxing it with the learned potential PET-OMat"}, "values": {"unscreened_plasma_energy_of_free_electrons_eV": 2.6, "polarisation_of_plasmon_and_onset": "none, as they are those of the mean ε", "lowest_plasmon_eV": 18.64, "interband_onset_eV": null, "reflectance_percent": {"450 nm": 50, "550 nm": 49, "633 nm": 53, "650 nm": 53}, "permittivity_at_633_nm": {"ε1": 2.4, "ε2": 20}, "interband_ε2": {"0.5 eV": 44, "0.75 eV": 48, "1 eV": 35, "1.25 eV": 29, "1.5 eV": 25, "2 eV": 20, "3 eV": 13, "5 eV": 8.8}, "colour_CIELAB": {"L*": 76, "a*": 2, "b*": 1, "C*": 3}, "sunlight_absorbed_by_an_opaque_piece_percent": 46, "daylight_through_a_10_nm_film_percent": 25, "width_of_hyperbolic_range_eV": 0.0, "absorption_of_a_small_sphere_in_water_um2_per_um3": {"400 to 700 nm": 15, "700 to 1350 nm": 4.8}, "mean_interband_ε2_from_800_to_2500_nm": 37}, "ground_state": {"method": "r²SCAN", "program": "dft", "energy_above_hull_meV_per_atom": 25, "magnetic_order": "ferrimagnetic"}, "notes_on_the_results": {"notes": ["The mean ε₁ first rises through zero at 0.35 eV, but with an ε₂ of 55 that is too damped to count as a plasmon. The lowest zero that is sharp, or has little loss, is the plasmon at 18.64 eV.", "Up to 8 eV, the mean ε₂ of the transitions between bands has a local peak of 51 at 0.6 eV. It is already over 1 at 0.3 eV, the lowest energy that is looked at, so no onset is given. A clear window, in which it stays under 1 just above the plasmon, is looked for only where the plasmon lies under 5 eV.", "At 633 nm, by axis, ε is 5.3 + 21i across c and −3.6 + 17i along c. Depending on the polarisation, it reflects 51% across c and 56% along c, a contrast of 4 points by the unrounded values.", "The absorption of a small sphere of it in water has no strong, clear peak between 0.5 and 5 eV, but rises to 48 μm² per μm³ by 5 eV. The sphere's plasmon needs ε₁ near −3.5 and a small ε₂.", "From 0.85 eV to 2.23 eV, ε₁ is negative for one polarisation and positive for another, and that is the widest of several such stretches. But to count as hyperbolic it has to be larger in size than ε₂ in both, and no such range is 0.05 eV wide. Within that stretch it comes nearest at 1.60 eV, where ε is 7.2 + 24i across c and −6.6 + 24i along c."]}, "run_times": {"this_property": ["r²SCAN single point with independent-particle optics (10 atoms, 800 k-points, 400-point k-mesh for the optics, 127 bands, k·p interpolation between the k-points, spin-polarised): 70 s on 16 vCPUs (AMD EPYC)."]}}